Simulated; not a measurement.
{"material": "Sn on CdZnTe₂(110)", "family": "semiconductors under one contact", "design": {"semiconductor": "CdZnTe2", "face": "(110)", "contact": "Sn"}, "name": "Sn on CdZnTe₂(110)", "semiconductor": "CdZnTe2", "semiconductor_face": "(110)", "contact": "Sn", "contact_structure": "white tin", "contact_space_group": "I4_1/amd", "spin": "none, so any magnetic order is left out", "terminating_element": null, "segregated_element": null, "method": "Periodic cells of alternating semiconductor and contact, each with two interfaces and its own orientation of the contact, which takes the strain. The learned potential PET-MAD chose each cell's endings and arrangement. Our DFT code then relaxed all but the semiconductor's middle in r²SCAN (PAW, 480 eV). A barrier joins r²SCAN's Fermi level to the bulk's HSE06 band edges through the electrostatic potential in that middle, with spin–orbit coupling in the valence edge. It and the interface energy are means of the cell's two interfaces. The interface energy is against the bulk semiconductor and the strained contact, whose strain energy is the learned potential's, at the chemical potentials given, which are in the middle of any range that is left free, and against the pure element for any added atoms. That with no reservoir has each cell at the potentials that favour it least, of those that the two crystals allow with the difference between the two mixed elements held as given. A relaxation has settled once its forces are under 0.12 eV/Å and the next step promises under 0.03 eV, or once they are under 0.35 eV/Å and two steps have gained under 0.03 eV.", "check_against_measurements": {"summary": "The calculated electron barriers were compared with 84 published values, for cleanly laid metals and a few silicides on 16 semiconductors, and their difference between two semiconductors under one contact was 0.42 eV off (root mean square), or 0.38 eV without two partly finished cases. Diamond, SiC, GaN and ZnO were then set aside, as their barriers had been 0.6 to 1.2 eV off in separate checks of changing the contact, and on the other eleven it was 0.30 eV off, against 0.58 eV for predicting none, with barriers that were 0.16 eV too low on average, and nearly 0.4 eV on ZnS, ZnTe and CdTe. The difference between two contacts on one III–V crystal was worse than predicting none, and so was that between two nitrides or other such compounds on Si or Ge. On Ge, counting a later comparison, six of the seven contacts that were calculated under 0.35 eV measure 0.49 to 0.60. The ordered alloys, InAs, GaSb, AlSb, AlP, BP, BAs, BeTe, CdSe, the polar faces of CdS, compound contacts on any of these but Si and Ge, hole barriers, interface energies and the effect of changing the face are unchecked.", "properties": {"electron barrier": {"bar": "missed, with an error in a change of 0.42 eV, against a bar of 0.40 and 1.50 for predicting no change, once two partly finished cases are counted", "least_change_taken_as_resolved": "0.45 eV"}}, "failed": {"a barrier's change between two contacts on one III–V crystal": "an error in a change of 0.22 eV, against a bar of 0.40 and 0.17 for predicting no change", "a barrier's change between two nitrides or other such compounds on Si or Ge": "an error in a change of 0.36 eV, against a bar of 0.40 and 0.26 for predicting no change"}}, "notes": ["every interface is clean and at 0 K; the search lets the outer 3 to 4 Å of each crystal mix, which for a reactive metal can take up most or all of the contact, as that may be only 11 Å thick", "the search is short and can miss the lowest arrangement, and the barriers have no image lowering or band bending", "the k-mesh is shifted to leave out the zone's centre, so states at a band's very edge aren't sampled; a negative barrier means that the Fermi level lies in the band, and its size is rough", "VASP supplied the band edges' small steps from the k-mesh to the true extrema, and the spin–orbit shift", "the two mixed elements' chemical potentials differ as the energies of formation of CdTe and ZnTe do, or as nearly as the contact allows", "CdZnTe₂ is an ordered crystal, which stands for the alloy with equal parts", "a parent compound's calculated gap is 0.2 to 0.4 eV too narrow, so this crystal's is probably narrower than the real alloy's"], "caution": "Some of these results are doubtful; see the notes after them.", "electron_barrier_eV": 0.72, "hole_barrier_eV": 0.76, "hse06_band_gap_eV": 1.48, "interface_energy_J_per_m2": 0.5, "interface_energy_with_no_reservoir_J_per_m2": 0.5, "values_are": "means over the cells", "cells_without_a_result": 0, "barrier_standard_error_eV": 0.07, "barrier_standard_error_is": "from the 0.14 eV by which such a contact's cells usually scatter", "chemical_potentials_against_the_elements_eV": {"Cd": -0.56, "Zn": -0.56, "Te": -0.56, "Sn": 0.0}, "cells": [{"contact_face": "(100)", "contact_strains_percent": [1.2, 0.1], "area_angstrom2": 114.0, "formula": "Cd28Sn60Te52Zn24", "electron_barrier_eV": 0.76, "hole_barrier_eV": 0.72, "interface_energy_J_per_m2": 0.51, "k_mesh": [4, 2, 1], "largest_force_eV_per_angstrom": 0.072, "relaxation_settled": true, "thickest_mixed_layer_angstrom": 0.0, "contact_atoms": 60, "contact_atoms_over_3.6_angstrom_from_the_semiconductors": 44, "structure_from_the_learned_potential": {"lattice_angstrom": [[0.0, 6.376, 0.0], [-17.871, 0.0, 0.0], [4.264, -3.01, 44.021]], "species": ["Sn", "Sn", "Sn", "Sn", "Sn", "Sn", "Sn", "Sn", "Sn", "Sn", "Sn", "Sn", "Sn", "Sn", "Sn", "Sn", "Sn", "Sn", "Sn", "Sn", "Sn", "Sn", "Sn", "Sn", "Cd", "Cd", "Cd", "Cd", "Te", "Te", "Te", "Te", "Te", "Te", "Te", "Te", "Zn", "Zn", "Zn", "Zn", "Cd", "Cd", "Cd", "Cd", "Te", "Te", "Te", "Te", "Zn", "Te", "Zn", "Te", "Zn", "Te", "Zn", "Te", "Te", "Cd", "Te", "Cd", "Te", "Cd", "Te", "Cd", "Zn", "Te", "Zn", "Te", "Zn", "Te", "Zn", "Te", "Te", "Cd", "Te", "Cd", "Te", "Cd", "Te", "Cd", "Zn", "Te", "Zn", "Te", "Zn", "Te", "Zn", "Te", "Te", "Cd", "Te", "Cd", "Te", "Cd", "Te", "Cd", "Zn", "Te", "Zn", "Te", "Zn", "Te", "Zn", "Te", "Te", "Cd", "Te", "Cd", "Te", "Cd", "Te", "Cd", "Zn", "Zn", "Zn", "Zn", "Te", "Te", "Te", "Te", "Te", "Te", "Te", "Te", "Cd", "Cd", "Cd", "Cd", "Sn", "Sn", "Sn", "Sn", "Sn", "Sn", "Sn", "Sn", "Sn", "Sn", "Sn", "Sn", "Sn", "Sn", "Sn", "Sn", "Sn", "Sn", "Sn", "Sn", "Sn", "Sn", "Sn", "Sn", "Sn", "Sn", "Sn", "Sn", "Sn", "Sn", "Sn", "Sn", "Sn", "Sn", "Sn", "Sn"], "cartesian_positions_angstrom": [[-4.548, 0.662, -20.31], [-10.509, 0.559, -20.333], [-16.46, 0.546, -20.389], [-13.484, 3.964, -20.371], [-4.547, 3.965, -20.342], [-13.485, 0.67, -20.306], [-7.521, 3.734, -20.175], [-1.57, 3.654, -20.192], [-1.573, 0.582, -20.298], [-7.525, 0.63, -20.333], [-16.448, 3.676, -20.115], [-10.513, 3.648, -20.168], [-13.48, 2.239, -17.73], [-4.544, 2.234, -17.726], [-10.506, 5.558, -17.6], [-16.488, 5.579, -17.527], [-1.569, 5.525, -17.604], [-7.552, 5.53, -17.543], [-1.603, 2.285, -17.282], [-7.497, 2.264, -17.325], [-16.428, 2.275, -17.303], [-10.541, 2.289, -17.283], [-13.485, 5.463, -17.218], [-4.548, 5.482, -17.211], [-2.081, 3.186, -14.549], [-6.886, 3.132, -14.569], [-15.818, 3.141, -14.565], [-11.02, 3.18, -14.552], [0.008, 5.095, -14.452], [-8.931, 5.085, -14.452], [-4.494, 4.725, -14.362], [-13.428, 4.728, -14.363], [-11.164, 1.455, -12.314], [-15.642, 1.461, -12.302], [-2.23, 1.457, -12.313], [-6.708, 1.457, -12.304], [-13.405, 0.018, -12.264], [-4.47, 0.018, -12.263], [0.006, 0.002, -12.174], [-8.931, -0.006, -12.175], [-11.181, 3.179, -10.07], [-15.62, 3.19, -10.063], [-2.246, 3.18, -10.069], [-6.684, 3.188, -10.065], [-13.4, 4.927, -10.039], [-4.464, 4.927, -10.039], [-17.873, 4.891, -9.997], [-8.937, 4.888, -9.995], [-13.403, 0.006, -7.801], [-15.638, 1.468, -7.826], [-8.936, 0.006, -7.795], [-11.172, 1.468, -7.825], [-4.468, 0.006, -7.801], [-6.702, 1.468, -7.826], [-17.872, 0.006, -7.795], [-2.237, 1.468, -7.825], [-13.403, 4.912, -5.585], [-15.637, 3.188, -5.585], [-8.936, 4.912, -5.585], [-11.169, 3.188, -5.585], [-4.468, 4.912, -5.585], [-6.702, 3.188, -5.585], [-17.871, 4.912, -5.585], [-2.234, 3.188, -5.585], [-13.403, 0.0, -3.351], [-15.637, 1.464, -3.351], [-8.936, 0.0, -3.351], [-11.169, 1.464, -3.351], [-4.468, 0.0, -3.351], [-6.702, 1.464, -3.351], [-17.871, 0.0, -3.351], [-2.234, 1.464, -3.351], [-13.403, 4.912, -1.117], [-15.637, 3.188, -1.117], [-8.936, 4.912, -1.117], [-11.169, 3.188, -1.117], [-4.468, 4.912, -1.117], [-6.702, 3.188, -1.117], [-17.871, 4.912, -1.117], [-2.234, 3.188, -1.117], [-13.403, 0.0, 1.117], [-15.637, 1.464, 1.117], [-8.936, 0.0, 1.117], [-11.169, 1.464, 1.117], [-4.468, 0.0, 1.117], [-6.702, 1.464, 1.117], [-17.871, 0.0, 1.117], [-2.234, 1.464, 1.117], [-13.403, 4.912, 3.351], [-15.637, 3.188, 3.351], [-8.936, 4.912, 3.351], [-11.169, 3.188, 3.351], [-4.468, 4.912, 3.351], [-6.702, 3.188, 3.351], [-17.871, 4.912, 3.351], [-2.234, 3.188, 3.351], [-13.403, 0.0, 5.585], [-15.637, 1.464, 5.585], [-8.936, 0.0, 5.585], [-11.169, 1.464, 5.585], [-4.468, 0.0, 5.585], [-6.702, 1.464, 5.585], [-17.871, 0.0, 5.585], [-2.234, 1.464, 5.585], [-13.41, 4.88, 7.776], [-15.646, 3.152, 7.847], [-8.921, 4.907, 7.804], [-11.152, 3.187, 7.824], [-4.473, 4.88, 7.774], [-6.706, 3.151, 7.847], [-17.858, 4.91, 7.807], [-2.216, 3.186, 7.825], [-4.456, -0.002, 9.946], [-13.388, 0.009, 9.941], [-8.93, -0.006, 10.021], [-17.868, 0.004, 10.021], [-2.23, 1.442, 10.055], [-11.159, 1.442, 10.054], [-15.63, 1.452, 10.109], [-6.697, 1.446, 10.105], [-9.001, 4.722, 12.129], [-0.071, 4.735, 12.13], [-4.434, 5.015, 12.186], [-13.355, 5.0, 12.168], [-6.594, 3.197, 12.34], [-15.54, 3.208, 12.346], [-11.317, 3.03, 12.37], [-2.395, 3.05, 12.36], [-0.267, 5.568, 14.964], [-9.206, 5.581, 14.957], [-6.245, 2.345, 15.09], [-3.306, 5.56, 15.174], [-15.19, 2.347, 15.076], [-12.262, 5.546, 15.106], [-12.172, 2.317, 15.143], [-3.226, 2.307, 15.121], [-15.194, 5.622, 15.422], [-6.25, 5.593, 15.387], [-0.266, 2.331, 15.459], [-9.202, 2.324, 15.436], [-6.24, 3.81, 17.982], [-15.163, 0.729, 18.063], [-12.195, 3.966, 18.03], [-3.246, 0.827, 17.986], [-3.254, 3.954, 18.001], [-15.179, 3.792, 17.96], [-0.282, 4.107, 18.068], [-9.211, 0.81, 18.064], [-12.182, 0.803, 17.947], [-9.218, 4.107, 18.038], [-6.228, 0.728, 18.021], [-0.275, 0.799, 18.063], [-9.21, 5.479, 21.026], [-3.257, 5.571, 20.832], [-15.167, 5.617, 20.781], [-9.214, 2.308, 20.712], [-3.259, 2.363, 20.914], [-15.173, 2.434, 21.024], [-6.236, 2.434, 20.99], [-0.277, 2.303, 20.711], [-12.197, 2.387, 20.855], [-6.232, 5.643, 20.799], [-0.274, 5.493, 21.046], [-12.194, 5.626, 20.878]]}, "structure_relaxed_in_r2scan": {"lattice_angstrom": [[0.0, 6.376, 0.0], [-17.871, 0.0, 0.0], [4.267, -3.092, 44.045]], "species": ["Sn", "Sn", "Sn", "Sn", "Sn", "Sn", "Sn", "Sn", "Sn", "Sn", "Sn", "Sn", "Sn", "Sn", "Sn", "Sn", "Sn", "Sn", "Sn", "Sn", "Sn", "Sn", "Sn", "Sn", "Cd", "Cd", "Cd", "Cd", "Te", "Te", "Te", "Te", "Te", "Te", "Te", "Te", "Zn", "Zn", "Zn", "Zn", "Cd", "Cd", "Cd", "Cd", "Te", "Te", "Te", "Te", "Zn", "Te", "Zn", "Te", "Zn", "Te", "Zn", "Te", "Te", "Cd", "Te", "Cd", "Te", "Cd", "Te", "Cd", "Zn", "Te", "Zn", "Te", "Zn", "Te", "Zn", "Te", "Te", "Cd", "Te", "Cd", "Te", "Cd", "Te", "Cd", "Zn", "Te", "Zn", "Te", "Zn", "Te", "Zn", "Te", "Te", "Cd", "Te", "Cd", "Te", "Cd", "Te", "Cd", "Zn", "Te", "Zn", "Te", "Zn", "Te", "Zn", "Te", "Te", "Cd", "Te", "Cd", "Te", "Cd", "Te", "Cd", "Zn", "Zn", "Zn", "Zn", "Te", "Te", "Te", "Te", "Te", "Te", "Te", "Te", "Cd", "Cd", "Cd", "Cd", "Sn", "Sn", "Sn", "Sn", "Sn", "Sn", "Sn", "Sn", "Sn", "Sn", "Sn", "Sn", "Sn", "Sn", "Sn", "Sn", "Sn", "Sn", "Sn", "Sn", "Sn", "Sn", "Sn", "Sn", "Sn", "Sn", "Sn", "Sn", "Sn", "Sn", "Sn", "Sn", "Sn", "Sn", "Sn", "Sn"], "cartesian_positions_angstrom": [[-4.557, 0.679, -20.322], [-10.515, 0.55, -20.3], [-16.45, 0.52, -20.292], [-13.491, 3.936, -20.323], [-4.554, 3.92, -20.328], [-13.494, 0.69, -20.333], [-7.52, 3.796, -20.262], [-1.58, 3.736, -20.228], [-1.573, 0.576, -20.312], [-7.518, 0.605, -20.299], [-16.453, 3.71, -20.264], [-10.517, 3.708, -20.24], [-13.478, 2.231, -17.667], [-4.543, 2.236, -17.659], [-10.512, 5.505, -17.59], [-16.481, 5.486, -17.514], [-1.575, 5.505, -17.594], [-7.545, 5.481, -17.521], [-1.585, 2.248, -17.366], [-7.519, 2.247, -17.391], [-16.454, 2.273, -17.387], [-10.519, 2.27, -17.372], [-13.49, 5.464, -17.209], [-4.553, 5.455, -17.204], [-2.076, 3.189, -14.581], [-6.879, 3.134, -14.587], [-15.816, 3.145, -14.58], [-11.012, 3.189, -14.578], [0.013, 5.07, -14.383], [-8.919, 5.063, -14.386], [-4.488, 4.725, -14.351], [-13.422, 4.728, -14.356], [-11.16, 1.458, -12.334], [-15.643, 1.459, -12.315], [-2.226, 1.462, -12.332], [-6.708, 1.457, -12.314], [-13.403, 0.022, -12.264], [-4.467, 0.023, -12.263], [0.003, -0.005, -12.135], [-8.93, -0.01, -12.138], [-11.189, 3.182, -10.095], [-15.617, 3.195, -10.086], [-2.254, 3.184, -10.093], [-6.682, 3.195, -10.087], [-13.399, 4.932, -10.04], [-4.464, 4.932, -10.038], [-17.874, 4.885, -9.97], [-8.939, 4.883, -9.97], [-13.403, 0.011, -7.804], [-15.634, 1.477, -7.832], [-8.936, 0.017, -7.79], [-11.173, 1.477, -7.832], [-4.468, 0.012, -7.803], [-6.699, 1.477, -7.832], [-17.872, 0.018, -7.79], [-2.238, 1.478, -7.831], [-13.403, 4.912, -5.585], [-15.637, 3.188, -5.585], [-8.936, 4.912, -5.585], [-11.169, 3.188, -5.585], [-4.468, 4.912, -5.585], [-6.702, 3.188, -5.585], [-17.871, 4.912, -5.585], [-2.234, 3.188, -5.585], [-13.403, 0.0, -3.351], [-15.637, 1.464, -3.351], [-8.936, 0.0, -3.351], [-11.169, 1.464, -3.351], [-4.468, 0.0, -3.351], [-6.702, 1.464, -3.351], [-17.871, 0.0, -3.351], [-2.234, 1.464, -3.351], [-13.403, 4.912, -1.117], [-15.637, 3.188, -1.117], [-8.936, 4.912, -1.117], [-11.169, 3.188, -1.117], [-4.468, 4.912, -1.117], [-6.702, 3.188, -1.117], [-17.871, 4.912, -1.117], [-2.234, 3.188, -1.117], [-13.403, 0.0, 1.117], [-15.637, 1.464, 1.117], [-8.936, 0.0, 1.117], [-11.169, 1.464, 1.117], [-4.468, 0.0, 1.117], [-6.702, 1.464, 1.117], [-17.871, 0.0, 1.117], [-2.234, 1.464, 1.117], [-13.403, 4.912, 3.351], [-15.637, 3.188, 3.351], [-8.936, 4.912, 3.351], [-11.169, 3.188, 3.351], [-4.468, 4.912, 3.351], [-6.702, 3.188, 3.351], [-17.871, 4.912, 3.351], [-2.234, 3.188, 3.351], [-13.403, 0.0, 5.585], [-15.637, 1.464, 5.585], [-8.936, 0.0, 5.585], [-11.169, 1.464, 5.585], [-4.468, 0.0, 5.585], [-6.702, 1.464, 5.585], [-17.871, 0.0, 5.585], [-2.234, 1.464, 5.585], [-13.413, 4.874, 7.76], [-15.651, 3.15, 7.856], [-8.921, 4.91, 7.801], [-11.151, 3.191, 7.832], [-4.476, 4.873, 7.758], [-6.715, 3.15, 7.856], [-17.856, 4.911, 7.803], [-2.214, 3.191, 7.832], [-4.457, 0.001, 9.917], [-13.392, 0.002, 9.92], [-8.93, 0.001, 10.018], [-17.866, 0.005, 10.019], [-2.228, 1.444, 10.052], [-11.161, 1.442, 10.052], [-15.629, 1.455, 10.119], [-6.694, 1.454, 10.116], [-8.989, 4.738, 12.123], [-0.057, 4.741, 12.124], [-4.423, 5.016, 12.139], [-13.355, 5.01, 12.14], [-6.582, 3.207, 12.36], [-15.523, 3.207, 12.363], [-11.321, 3.061, 12.352], [-2.392, 3.065, 12.351], [-0.282, 5.542, 14.963], [-9.219, 5.538, 14.962], [-6.238, 2.352, 15.141], [-3.304, 5.558, 15.143], [-15.179, 2.354, 15.144], [-12.242, 5.583, 15.134], [-12.188, 2.324, 15.142], [-3.245, 2.308, 15.139], [-15.197, 5.599, 15.396], [-6.26, 5.607, 15.397], [-0.27, 2.336, 15.408], [-9.206, 2.343, 15.4], [-6.251, 3.83, 17.994], [-15.172, 0.686, 18.072], [-12.188, 3.952, 17.967], [-3.255, 0.765, 18.032], [-3.254, 3.978, 17.987], [-15.184, 3.84, 18.006], [-0.286, 4.023, 18.062], [-9.224, 0.796, 18.062], [-12.189, 0.731, 18.048], [-9.222, 4.038, 18.065], [-6.238, 0.674, 18.081], [-0.289, 0.781, 18.083], [-9.215, 5.531, 20.984], [-3.258, 5.555, 20.801], [-15.17, 5.604, 20.793], [-9.212, 2.345, 20.799], [-3.257, 2.374, 20.943], [-15.174, 2.403, 21.033], [-6.238, 2.432, 21.026], [-0.275, 2.362, 20.811], [-12.196, 2.427, 20.926], [-6.233, 5.625, 20.794], [-0.28, 5.548, 20.988], [-12.195, 5.603, 20.812]]}}, {"contact_face": "(211)", "contact_strains_percent": [3.9, 0.8], "area_angstrom2": 114.0, "formula": "Cd28Sn51Te52Zn24", "electron_barrier_eV": 0.66, "hole_barrier_eV": 0.81, "interface_energy_J_per_m2": 0.4, "rough_electron_barriers_at_the_semiconductors_upper_and_lower_faces_from_the_field_in_its_middle_eV": [0.59, 0.74], "k_mesh": [4, 2, 1], "largest_force_eV_per_angstrom": 0.059, "relaxation_settled": true, "thickest_mixed_layer_angstrom": 0.0, "contact_atoms": 51, "contact_atoms_over_3.6_angstrom_from_the_semiconductors": 36, "structure_from_the_learned_potential": {"lattice_angstrom": [[-8.936, 0.0, 0.0], [-4.468, -12.753, 0.0], [0.631, -0.965, 42.786]], "species": ["Sn", "Sn", "Sn", "Sn", "Sn", "Sn", "Sn", "Sn", "Sn", "Sn", "Sn", "Sn", "Sn", "Sn", "Sn", "Sn", "Cd", "Te", "Te", "Cd", "Cd", "Cd", "Te", "Te", "Zn", "Zn", "Te", "Te", "Te", "Te", "Zn", "Zn", "Te", "Cd", "Cd", "Te", "Te", "Cd", "Cd", "Te", "Zn", "Te", "Zn", "Te", "Zn", "Te", "Zn", "Te", "Te", "Cd", "Te", "Cd", "Te", "Cd", "Te", "Cd", "Zn", "Te", "Zn", "Te", "Zn", "Te", "Zn", "Te", "Te", "Cd", "Te", "Cd", "Te", "Cd", "Te", "Cd", "Zn", "Te", "Zn", "Te", "Zn", "Te", "Zn", "Te", "Te", "Cd", "Te", "Cd", "Te", "Cd", "Te", "Cd", "Zn", "Te", "Zn", "Te", "Zn", "Te", "Zn", "Te", "Te", "Cd", "Te", "Cd", "Te", "Cd", "Te", "Cd", "Zn", "Zn", "Zn", "Te", "Te", "Te", "Zn", "Te", "Te", "Te", "Te", "Cd", "Cd", "Te", "Cd", "Cd", "Sn", "Sn", "Sn", "Sn", "Sn", "Sn", "Sn", "Sn", "Sn", "Sn", "Sn", "Sn", "Sn", "Sn", "Sn", "Sn", "Sn", "Sn", "Sn", "Sn", "Sn", "Sn", "Sn", "Sn", "Sn", "Sn", "Sn", "Sn", "Sn", "Sn", "Sn", "Sn", "Sn", "Sn", "Sn"], "cartesian_positions_angstrom": [[-6.979, -12.861, -19.715], [-5.896, -5.286, -19.901], [-10.458, -9.632, -19.194], [-7.015, -0.384, -19.634], [-7.371, -9.087, -18.724], [-10.779, -6.562, -18.505], [-4.177, -2.498, -18.63], [-8.825, -2.682, -18.447], [-4.699, -7.598, -18.499], [-8.2, -6.756, -17.117], [-6.681, -4.199, -17.274], [-2.178, -4.002, -17.24], [-4.644, -0.339, -16.748], [-11.275, -11.264, -16.909], [-6.901, -11.309, -16.9], [-0.144, -0.257, -16.865], [-11.323, -9.521, -14.645], [-8.934, -7.909, -14.507], [-4.522, -7.719, -14.698], [-6.597, -9.601, -14.587], [-6.697, -3.308, -14.589], [-2.215, -3.328, -14.54], [-4.47, -1.574, -14.181], [-8.931, -1.518, -14.261], [-8.938, -6.396, -12.283], [-4.49, -6.509, -12.368], [-11.178, -11.202, -12.312], [-6.704, -4.964, -12.319], [-2.26, -4.986, -12.289], [-6.694, -11.255, -12.274], [-8.954, -12.645, -12.124], [-4.448, -12.671, -12.135], [-8.936, -7.838, -10.043], [-2.234, -3.209, -10.078], [-6.696, -3.218, -10.085], [-4.472, -1.471, -10.003], [-4.477, -7.831, -10.049], [-11.181, -9.54, -10.029], [-6.697, -9.547, -10.025], [-8.931, -1.482, -10.006], [-8.938, -6.372, -7.809], [-11.174, -11.287, -7.822], [-4.472, -6.373, -7.812], [-6.704, -11.293, -7.817], [-4.472, 0.006, -7.785], [-6.705, -4.91, -7.828], [-8.936, 0.002, -7.79], [-2.238, -4.91, -7.826], [-8.936, -7.841, -5.585], [-11.169, -9.564, -5.585], [-4.468, -7.841, -5.585], [-6.702, -9.564, -5.585], [-4.468, -1.464, -5.585], [-6.702, -3.188, -5.585], [-8.936, -1.464, -5.585], [-2.234, -3.188, -5.585], [-8.936, -6.376, -3.351], [-11.169, -11.288, -3.351], [-4.468, -6.376, -3.351], [-6.702, -11.288, -3.351], [-4.468, 0.0, -3.351], [-6.702, -4.912, -3.351], [-8.936, 0.0, -3.351], [-2.234, -4.912, -3.351], [-8.936, -7.841, -1.117], [-11.169, -9.564, -1.117], [-4.468, -7.841, -1.117], [-6.702, -9.564, -1.117], [-4.468, -1.464, -1.117], [-6.702, -3.188, -1.117], [-8.936, -1.464, -1.117], [-2.234, -3.188, -1.117], [-8.936, -6.376, 1.117], [-11.169, -11.288, 1.117], [-4.468, -6.376, 1.117], [-6.702, -11.288, 1.117], [-4.468, 0.0, 1.117], [-6.702, -4.912, 1.117], [-8.936, 0.0, 1.117], [-2.234, -4.912, 1.117], [-8.936, -7.841, 3.351], [-11.169, -9.564, 3.351], [-4.468, -7.841, 3.351], [-6.702, -9.564, 3.351], [-4.468, -1.464, 3.351], [-6.702, -3.188, 3.351], [-8.936, -1.464, 3.351], [-2.234, -3.188, 3.351], [-8.936, -6.376, 5.585], [-11.169, -11.288, 5.585], [-4.468, -6.376, 5.585], [-6.702, -11.288, 5.585], [-4.468, 0.0, 5.585], [-6.702, -4.912, 5.585], [-8.936, 0.0, 5.585], [-2.234, -4.912, 5.585], [-8.935, -7.862, 7.815], [-11.155, -9.591, 7.84], [-4.461, -7.874, 7.778], [-6.704, -9.584, 7.836], [-4.472, -1.489, 7.782], [-6.707, -3.226, 7.847], [-8.934, -1.484, 7.768], [-2.227, -3.216, 7.84], [-4.472, -12.69, 9.903], [-8.939, -12.687, 9.921], [-4.438, -6.407, 9.969], [-11.173, -11.238, 10.143], [-6.708, -5.002, 10.065], [-2.206, -4.963, 10.08], [-8.938, -6.471, 10.079], [-6.71, -11.241, 10.128], [-4.473, -1.592, 11.996], [-8.985, -1.495, 12.027], [-4.461, -7.901, 12.174], [-6.768, -3.241, 12.272], [-2.218, -3.283, 12.379], [-9.008, -7.988, 12.334], [-11.271, -9.834, 12.702], [-6.726, -9.695, 12.569], [-12.68, -12.264, 14.096], [-4.615, -6.198, 14.524], [-8.787, -12.897, 14.555], [-7.012, -4.661, 14.77], [-2.157, -4.799, 14.814], [-6.206, -11.036, 15.068], [-8.977, -6.815, 15.085], [-6.855, -1.706, 15.549], [-2.548, -2.06, 15.951], [-4.948, -8.526, 16.163], [-10.46, -10.414, 15.593], [-11.173, -8.047, 17.442], [-6.061, -4.64, 17.625], [-9.056, -1.601, 17.513], [-8.116, -11.124, 17.445], [-4.877, -1.927, 17.791], [-3.749, -11.418, 17.411], [-7.488, -8.264, 17.576], [-1.848, -4.991, 17.872], [-4.873, -9.166, 19.322], [-8.26, -5.87, 19.172], [-2.738, -2.705, 19.8], [-10.422, -12.326, 19.309], [-7.49, -2.704, 19.861], [-6.209, -12.587, 19.469], [-10.175, -9.074, 20.061], [-4.194, -6.182, 19.34], [-7.336, -9.825, 21.06], [-11.036, -6.478, 21.637], [-4.999, -3.622, 21.504], [-12.922, -12.844, 21.48], [-0.646, -3.79, 21.719], [-4.137, 0.163, 21.639], [-3.337, -10.067, 21.88], [-7.944, -7.032, 21.921]]}, "structure_relaxed_in_r2scan": {"lattice_angstrom": [[-8.936, 0.0, 0.0], [-4.468, -12.753, 0.0], [0.036, -0.723, 42.99]], "species": ["Sn", "Sn", "Sn", "Sn", "Sn", "Sn", "Sn", "Sn", "Sn", "Sn", "Sn", "Sn", "Sn", "Sn", "Sn", "Sn", "Cd", "Te", "Te", "Cd", "Cd", "Cd", "Te", "Te", "Zn", "Zn", "Te", "Te", "Te", "Te", "Zn", "Zn", "Te", "Cd", "Cd", "Te", "Te", "Cd", "Cd", "Te", "Zn", "Te", "Zn", "Te", "Zn", "Te", "Zn", "Te", "Te", "Cd", "Te", "Cd", "Te", "Cd", "Te", "Cd", "Zn", "Te", "Zn", "Te", "Zn", "Te", "Zn", "Te", "Te", "Cd", "Te", "Cd", "Te", "Cd", "Te", "Cd", "Zn", "Te", "Zn", "Te", "Zn", "Te", "Zn", "Te", "Te", "Cd", "Te", "Cd", "Te", "Cd", "Te", "Cd", "Zn", "Te", "Zn", "Te", "Zn", "Te", "Zn", "Te", "Te", "Cd", "Te", "Cd", "Te", "Cd", "Te", "Cd", "Zn", "Zn", "Zn", "Te", "Te", "Te", "Zn", "Te", "Te", "Te", "Te", "Cd", "Cd", "Te", "Cd", "Cd", "Sn", "Sn", "Sn", "Sn", "Sn", "Sn", "Sn", "Sn", "Sn", "Sn", "Sn", "Sn", "Sn", "Sn", "Sn", "Sn", "Sn", "Sn", "Sn", "Sn", "Sn", "Sn", "Sn", "Sn", "Sn", "Sn", "Sn", "Sn", "Sn", "Sn", "Sn", "Sn", "Sn", "Sn", "Sn"], "cartesian_positions_angstrom": [[-6.699, -12.88, -19.694], [-5.882, -5.336, -19.831], [-10.238, -9.86, -19.256], [-6.545, -0.268, -19.613], [-7.344, -9.095, -18.681], [-11.074, -6.6, -18.297], [-4.174, -2.217, -18.717], [-9.196, -2.813, -18.355], [-4.668, -7.84, -18.926], [-8.42, -6.841, -17.135], [-6.962, -4.307, -17.348], [-2.579, -4.032, -17.196], [-4.559, -0.242, -16.611], [-11.232, -11.248, -16.885], [-6.766, -11.3, -16.867], [-0.044, -0.31, -16.922], [-11.345, -9.47, -14.644], [-8.916, -7.939, -14.489], [-4.507, -7.643, -14.722], [-6.53, -9.565, -14.582], [-6.7, -3.357, -14.703], [-2.269, -3.311, -14.551], [-4.526, -1.592, -14.122], [-8.937, -1.561, -14.297], [-8.931, -6.365, -12.286], [-4.49, -6.505, -12.363], [-11.214, -11.183, -12.33], [-6.696, -4.946, -12.353], [-2.258, -4.975, -12.294], [-6.706, -11.258, -12.298], [-8.992, -12.615, -12.112], [-4.464, -12.692, -12.173], [-8.94, -7.834, -10.049], [-2.246, -3.194, -10.101], [-6.707, -3.207, -10.122], [-4.483, -1.458, -9.993], [-4.49, -7.822, -10.04], [-11.194, -9.525, -10.052], [-6.705, -9.55, -10.055], [-8.938, -1.475, -10.014], [-8.941, -6.363, -7.819], [-11.176, -11.274, -7.828], [-4.478, -6.356, -7.813], [-6.706, -11.282, -7.822], [-4.475, 0.019, -7.787], [-6.71, -4.893, -7.839], [-8.938, 0.01, -7.802], [-2.24, -4.897, -7.831], [-8.936, -7.841, -5.585], [-11.169, -9.564, -5.585], [-4.468, -7.841, -5.585], [-6.702, -9.564, -5.585], [-4.468, -1.464, -5.585], [-6.702, -3.188, -5.585], [-8.936, -1.464, -5.585], [-2.234, -3.188, -5.585], [-8.936, -6.376, -3.351], [-11.169, -11.288, -3.351], [-4.468, -6.376, -3.351], [-6.702, -11.288, -3.351], [-4.468, 0.0, -3.351], [-6.702, -4.912, -3.351], [-8.936, 0.0, -3.351], [-2.234, -4.912, -3.351], [-8.936, -7.841, -1.117], [-11.169, -9.564, -1.117], [-4.468, -7.841, -1.117], [-6.702, -9.564, -1.117], [-4.468, -1.464, -1.117], [-6.702, -3.188, -1.117], [-8.936, -1.464, -1.117], [-2.234, -3.188, -1.117], [-8.936, -6.376, 1.117], [-11.169, -11.288, 1.117], [-4.468, -6.376, 1.117], [-6.702, -11.288, 1.117], [-4.468, 0.0, 1.117], [-6.702, -4.912, 1.117], [-8.936, 0.0, 1.117], [-2.234, -4.912, 1.117], [-8.936, -7.841, 3.351], [-11.169, -9.564, 3.351], [-4.468, -7.841, 3.351], [-6.702, -9.564, 3.351], [-4.468, -1.464, 3.351], [-6.702, -3.188, 3.351], [-8.936, -1.464, 3.351], [-2.234, -3.188, 3.351], [-8.936, -6.376, 5.585], [-11.169, -11.288, 5.585], [-4.468, -6.376, 5.585], [-6.702, -11.288, 5.585], [-4.468, 0.0, 5.585], [-6.702, -4.912, 5.585], [-8.936, 0.0, 5.585], [-2.234, -4.912, 5.585], [-8.94, -7.879, 7.789], [-11.156, -9.625, 7.875], [-4.438, -7.88, 7.778], [-6.69, -9.576, 7.839], [-4.451, -1.488, 7.768], [-6.694, -3.196, 7.824], [-8.932, -1.48, 7.785], [-2.22, -3.229, 7.866], [-4.476, -12.726, 9.958], [-8.902, -12.713, 9.927], [-4.407, -6.411, 9.976], [-11.152, -11.288, 10.174], [-6.67, -4.991, 10.004], [-2.194, -4.932, 10.139], [-8.92, -6.4, 9.984], [-6.692, -11.246, 10.116], [-4.394, -1.657, 11.968], [-8.955, -1.506, 12.114], [-4.45, -7.956, 12.152], [-6.727, -3.239, 12.199], [-2.154, -3.372, 12.569], [-8.905, -7.91, 12.205], [-11.158, -9.7, 12.59], [-6.711, -9.72, 12.56], [-12.826, -12.511, 14.473], [-4.526, -6.442, 14.668], [-8.901, -12.921, 14.469], [-6.718, -4.633, 14.642], [-2.204, -4.838, 15.052], [-6.385, -11.112, 15.034], [-8.85, -6.5, 14.733], [-6.86, -1.906, 15.791], [-2.377, -1.821, 15.841], [-5.35, -8.603, 16.443], [-10.588, -10.556, 15.276], [-11.314, -8.281, 17.487], [-5.647, -4.844, 17.537], [-9.027, -1.977, 17.759], [-8.166, -11.032, 17.469], [-4.627, -2.071, 17.755], [-3.602, -11.233, 17.64], [-8.24, -8.103, 17.059], [-1.755, -4.628, 18.068], [-5.042, -9.02, 19.489], [-8.076, -5.74, 18.75], [-2.743, -2.428, 20.203], [-10.254, -12.455, 19.111], [-7.402, -2.4, 20.337], [-6.028, -12.534, 19.124], [-10.215, -9.137, 20.173], [-3.819, -6.223, 19.621], [-7.397, -9.825, 21.222], [-10.798, -6.53, 21.908], [-5.044, -3.814, 21.487], [-13.312, -12.799, 21.64], [-0.648, -3.793, 21.775], [-4.34, 0.302, 21.672], [-3.492, -10.052, 21.864], [-7.974, -6.905, 21.389]]}}, {"contact_face": "(101)", "contact_strains_percent": [1.2, -4.7], "area_angstrom2": 114.0, "formula": "Cd28Sn46Te52Zn24", "electron_barrier_eV": 0.74, "hole_barrier_eV": 0.74, "interface_energy_J_per_m2": 0.55, "k_mesh": [4, 2, 1], "largest_force_eV_per_angstrom": 0.053, "relaxation_settled": true, "thickest_mixed_layer_angstrom": 0.0, "contact_atoms": 46, "contact_atoms_over_3.6_angstrom_from_the_semiconductors": 36, "structure_from_the_learned_potential": {"lattice_angstrom": [[0.0, 6.376, 0.0], [-17.871, 0.0, 0.0], [6.634, -0.037, 41.322]], "species": ["Sn", "Sn", "Sn", "Sn", "Sn", "Sn", "Sn", "Sn", "Sn", "Sn", "Sn", "Sn", "Sn", "Sn", "Sn", "Sn", "Sn", "Cd", "Te", "Te", "Cd", "Cd", "Te", "Cd", "Te", "Te", "Zn", "Zn", "Te", "Te", "Te", "Zn", "Zn", "Cd", "Te", "Te", "Cd", "Te", "Cd", "Te", "Cd", "Zn", "Te", "Zn", "Te", "Zn", "Te", "Zn", "Te", "Te", "Cd", "Te", "Cd", "Te", "Cd", "Te", "Cd", "Zn", "Te", "Zn", "Te", "Zn", "Te", "Zn", "Te", "Te", "Cd", "Te", "Cd", "Te", "Cd", "Te", "Cd", "Zn", "Te", "Zn", "Te", "Zn", "Te", "Zn", "Te", "Te", "Cd", "Te", "Cd", "Te", "Cd", "Te", "Cd", "Zn", "Te", "Zn", "Te", "Zn", "Te", "Zn", "Te", "Te", "Cd", "Te", "Cd", "Te", "Cd", "Te", "Cd", "Zn", "Zn", "Te", "Te", "Te", "Te", "Zn", "Zn", "Cd", "Te", "Te", "Cd", "Cd", "Te", "Te", "Cd", "Sn", "Sn", "Sn", "Sn", "Sn", "Sn", "Sn", "Sn", "Sn", "Sn", "Sn", "Sn", "Sn", "Sn", "Sn", "Sn", "Sn", "Sn", "Sn", "Sn", "Sn", "Sn", "Sn", "Sn", "Sn", "Sn", "Sn", "Sn", "Sn"], "cartesian_positions_angstrom": [[-12.217, 3.126, -19.054], [-0.292, 2.986, -19.142], [-3.241, 6.265, -18.864], [-9.249, 6.25, -18.963], [-6.197, 3.083, -18.923], [-15.182, 6.217, -18.908], [-6.202, 6.092, -18.996], [-0.309, 6.222, -18.932], [-12.183, 6.274, -18.73], [-15.192, 3.256, -18.901], [-3.243, 3.104, -19.05], [-9.238, 3.086, -18.945], [-7.458, 1.33, -16.741], [-4.423, 0.834, -16.314], [-15.298, 1.63, -16.522], [-0.281, 0.891, -16.21], [-12.507, 0.958, -16.055], [-2.275, 2.729, -14.898], [-9.041, 4.968, -14.687], [-4.375, 4.81, -14.557], [-11.137, 3.064, -14.523], [-6.806, 3.305, -14.495], [-0.213, 4.932, -14.434], [-15.649, 3.54, -14.452], [-13.243, 5.044, -14.352], [-6.69, 1.381, -12.393], [-4.423, 6.288, -12.301], [-8.949, 6.252, -12.367], [-15.654, 1.538, -12.331], [-2.275, 1.492, -12.291], [-11.101, 1.478, -12.168], [-0.044, 0.045, -12.212], [-13.374, 0.104, -12.129], [-6.699, 3.1, -10.128], [-4.5, 4.888, -10.046], [-8.883, 4.9, -10.06], [-2.24, 3.216, -10.045], [0.001, 4.929, -10.02], [-15.646, 3.19, -10.041], [-13.415, 4.921, -9.991], [-11.138, 3.242, -9.976], [-13.406, 0.016, -7.783], [-15.645, 1.468, -7.814], [-8.914, -0.01, -7.822], [-11.158, 1.451, -7.802], [-4.477, -0.006, -7.816], [-6.698, 1.466, -7.831], [-17.881, 0.012, -7.794], [-2.246, 1.468, -7.829], [-13.403, 4.912, -5.585], [-15.637, 3.188, -5.585], [-8.936, 4.912, -5.585], [-11.169, 3.188, -5.585], [-4.468, 4.912, -5.585], [-6.702, 3.188, -5.585], [-17.871, 4.912, -5.585], [-2.234, 3.188, -5.585], [-13.403, 0.0, -3.351], [-15.637, 1.464, -3.351], [-8.936, 0.0, -3.351], [-11.169, 1.464, -3.351], [-4.468, 0.0, -3.351], [-6.702, 1.464, -3.351], [-17.871, 0.0, -3.351], [-2.234, 1.464, -3.351], [-13.403, 4.912, -1.117], [-15.637, 3.188, -1.117], [-8.936, 4.912, -1.117], [-11.169, 3.188, -1.117], [-4.468, 4.912, -1.117], [-6.702, 3.188, -1.117], [-17.871, 4.912, -1.117], [-2.234, 3.188, -1.117], [-13.403, 0.0, 1.117], [-15.637, 1.464, 1.117], [-8.936, 0.0, 1.117], [-11.169, 1.464, 1.117], [-4.468, 0.0, 1.117], [-6.702, 1.464, 1.117], [-17.871, 0.0, 1.117], [-2.234, 1.464, 1.117], [-13.403, 4.912, 3.351], [-15.637, 3.188, 3.351], [-8.936, 4.912, 3.351], [-11.169, 3.188, 3.351], [-4.468, 4.912, 3.351], [-6.702, 3.188, 3.351], [-17.871, 4.912, 3.351], [-2.234, 3.188, 3.351], [-13.403, 0.0, 5.585], [-15.637, 1.464, 5.585], [-8.936, 0.0, 5.585], [-11.169, 1.464, 5.585], [-4.468, 0.0, 5.585], [-6.702, 1.464, 5.585], [-17.871, 0.0, 5.585], [-2.234, 1.464, 5.585], [-13.386, 4.907, 7.781], [-15.668, 3.243, 7.772], [-8.932, 4.919, 7.802], [-11.148, 3.176, 7.82], [-4.43, 4.885, 7.804], [-6.682, 3.208, 7.808], [-17.92, 4.907, 7.822], [-2.223, 3.099, 7.883], [-13.427, 0.1, 9.912], [-8.89, 0.04, 9.992], [-15.702, 1.472, 9.956], [-6.659, 1.485, 10.051], [-2.242, 1.378, 10.145], [-11.153, 1.532, 10.113], [-4.505, 6.285, 10.057], [0.015, 6.244, 10.136], [-11.159, 3.545, 12.238], [-8.715, 4.915, 12.204], [-13.566, 5.039, 12.135], [-2.143, 3.287, 12.263], [-15.662, 3.047, 12.318], [-4.559, 4.813, 12.316], [-17.77, 4.942, 12.45], [-6.642, 2.726, 12.658], [-14.249, 0.964, 13.848], [-8.603, 0.867, 13.986], [-11.449, 1.618, 14.297], [-4.479, 0.854, 14.077], [-1.44, 1.307, 14.49], [-5.617, 3.084, 16.826], [-17.495, 3.028, 16.694], [-14.551, 6.237, 16.507], [-11.538, 3.218, 16.694], [-8.552, 6.194, 16.708], [-2.66, 6.073, 16.756], [-2.666, 3.066, 16.684], [-11.55, -0.192, 16.669], [-17.486, 6.206, 16.73], [-5.621, 6.237, 16.625], [-14.517, 3.109, 16.817], [-8.569, 2.955, 16.904], [-2.596, 1.392, 19.514], [-17.508, 4.539, 19.432], [-8.557, 1.459, 19.762], [-5.557, 4.482, 19.553], [-14.52, 1.266, 19.523], [-11.542, 4.66, 19.644], [-14.532, 4.47, 19.553], [-11.537, 1.445, 19.338], [-2.577, 4.542, 19.64], [-17.5, 1.393, 19.578], [-8.545, 4.66, 19.446], [-5.577, 1.276, 19.543]]}, "structure_relaxed_in_r2scan": {"lattice_angstrom": [[0.0, 6.376, 0.0], [-17.871, 0.0, 0.0], [6.82, -0.034, 41.324]], "species": ["Sn", "Sn", "Sn", "Sn", "Sn", "Sn", "Sn", "Sn", "Sn", "Sn", "Sn", "Sn", "Sn", "Sn", "Sn", "Sn", "Sn", "Cd", "Te", "Te", "Cd", "Cd", "Te", "Cd", "Te", "Te", "Zn", "Zn", "Te", "Te", "Te", "Zn", "Zn", "Cd", "Te", "Te", "Cd", "Te", "Cd", "Te", "Cd", "Zn", "Te", "Zn", "Te", "Zn", "Te", "Zn", "Te", "Te", "Cd", "Te", "Cd", "Te", "Cd", "Te", "Cd", "Zn", "Te", "Zn", "Te", "Zn", "Te", "Zn", "Te", "Te", "Cd", "Te", "Cd", "Te", "Cd", "Te", "Cd", "Zn", "Te", "Zn", "Te", "Zn", "Te", "Zn", "Te", "Te", "Cd", "Te", "Cd", "Te", "Cd", "Te", "Cd", "Zn", "Te", "Zn", "Te", "Zn", "Te", "Zn", "Te", "Te", "Cd", "Te", "Cd", "Te", "Cd", "Te", "Cd", "Zn", "Zn", "Te", "Te", "Te", "Te", "Zn", "Zn", "Cd", "Te", "Te", "Cd", "Cd", "Te", "Te", "Cd", "Sn", "Sn", "Sn", "Sn", "Sn", "Sn", "Sn", "Sn", "Sn", "Sn", "Sn", "Sn", "Sn", "Sn", "Sn", "Sn", "Sn", "Sn", "Sn", "Sn", "Sn", "Sn", "Sn", "Sn", "Sn", "Sn", "Sn", "Sn", "Sn"], "cartesian_positions_angstrom": [[-12.309, 3.143, -19.052], [-0.394, 3.008, -19.138], [-3.363, 6.227, -18.841], [-9.374, 6.33, -19.171], [-6.386, 3.07, -18.716], [-15.318, 6.26, -18.851], [-6.404, 6.039, -18.896], [-0.432, 6.241, -19.049], [-12.276, 6.256, -18.868], [-15.323, 3.283, -18.79], [-3.372, 3.061, -19.03], [-9.345, 3.001, -19.172], [-7.017, 1.237, -16.524], [-4.115, 0.845, -16.181], [-15.262, 1.568, -16.461], [-0.24, 0.939, -16.238], [-12.441, 1.002, -16.176], [-2.259, 2.705, -14.83], [-9.014, 4.964, -14.709], [-4.319, 4.813, -14.521], [-11.108, 3.044, -14.54], [-6.784, 3.342, -14.426], [-0.204, 4.926, -14.507], [-15.618, 3.59, -14.5], [-13.195, 5.064, -14.446], [-6.67, 1.388, -12.355], [-4.395, 6.307, -12.277], [-8.938, 6.243, -12.382], [-15.626, 1.549, -12.371], [-2.223, 1.482, -12.24], [-11.085, 1.476, -12.183], [-0.005, 0.029, -12.248], [-13.353, 0.091, -12.188], [-6.697, 3.11, -10.111], [-4.487, 4.887, -10.034], [-8.877, 4.907, -10.06], [-2.218, 3.236, -10.035], [0.035, 4.928, -10.037], [-15.626, 3.174, -10.068], [-13.406, 4.926, -10.022], [-11.135, 3.25, -10.0], [-13.398, 0.012, -7.8], [-15.631, 1.474, -7.82], [-8.915, -0.004, -7.824], [-11.155, 1.462, -7.812], [-4.466, -0.002, -7.816], [-6.691, 1.466, -7.821], [-17.865, 0.014, -7.805], [-2.231, 1.469, -7.826], [-13.403, 4.912, -5.585], [-15.637, 3.188, -5.585], [-8.936, 4.912, -5.585], [-11.169, 3.188, -5.585], [-4.468, 4.912, -5.585], [-6.702, 3.188, -5.585], [-17.871, 4.912, -5.585], [-2.234, 3.188, -5.585], [-13.403, 0.0, -3.351], [-15.637, 1.464, -3.351], [-8.936, 0.0, -3.351], [-11.169, 1.464, -3.351], [-4.468, 0.0, -3.351], [-6.702, 1.464, -3.351], [-17.871, 0.0, -3.351], [-2.234, 1.464, -3.351], [-13.403, 4.912, -1.117], [-15.637, 3.188, -1.117], [-8.936, 4.912, -1.117], [-11.169, 3.188, -1.117], [-4.468, 4.912, -1.117], [-6.702, 3.188, -1.117], [-17.871, 4.912, -1.117], [-2.234, 3.188, -1.117], [-13.403, 0.0, 1.117], [-15.637, 1.464, 1.117], [-8.936, 0.0, 1.117], [-11.169, 1.464, 1.117], [-4.468, 0.0, 1.117], [-6.702, 1.464, 1.117], [-17.871, 0.0, 1.117], [-2.234, 1.464, 1.117], [-13.403, 4.912, 3.351], [-15.637, 3.188, 3.351], [-8.936, 4.912, 3.351], [-11.169, 3.188, 3.351], [-4.468, 4.912, 3.351], [-6.702, 3.188, 3.351], [-17.871, 4.912, 3.351], [-2.234, 3.188, 3.351], [-13.403, 0.0, 5.585], [-15.637, 1.464, 5.585], [-8.936, 0.0, 5.585], [-11.169, 1.464, 5.585], [-4.468, 0.0, 5.585], [-6.702, 1.464, 5.585], [-17.871, 0.0, 5.585], [-2.234, 1.464, 5.585], [-13.392, 4.915, 7.802], [-15.669, 3.245, 7.781], [-8.962, 4.917, 7.81], [-11.173, 3.161, 7.833], [-4.441, 4.883, 7.798], [-6.707, 3.228, 7.797], [-17.92, 4.908, 7.825], [-2.227, 3.109, 7.873], [-13.443, 0.087, 9.964], [-8.92, 0.026, 10.017], [-15.713, 1.47, 9.962], [-6.703, 1.479, 10.006], [-2.257, 1.384, 10.117], [-11.17, 1.543, 10.141], [-4.534, 6.302, 10.04], [0.01, 6.238, 10.151], [-11.18, 3.592, 12.265], [-8.718, 4.919, 12.27], [-13.602, 5.063, 12.222], [-2.15, 3.337, 12.188], [-15.687, 3.04, 12.321], [-4.608, 4.813, 12.287], [-17.79, 4.957, 12.478], [-6.66, 2.696, 12.602], [-14.348, 1.004, 13.956], [-8.675, 0.926, 14.004], [-11.523, 1.568, 14.222], [-4.788, 0.848, 13.944], [-1.88, 1.231, 14.288], [-5.556, 3.047, 16.793], [-17.444, 2.963, 16.929], [-14.512, 6.224, 16.632], [-11.461, 3.289, 16.549], [-8.492, 6.213, 16.813], [-2.522, 6.029, 16.655], [-2.534, 3.063, 16.48], [-11.474, -0.112, 16.614], [-17.416, 6.298, 16.925], [-5.56, 6.207, 16.595], [-14.478, 3.114, 16.815], [-8.53, 2.97, 16.91], [-2.544, 1.482, 19.332], [-17.445, 4.65, 19.476], [-8.516, 1.375, 19.712], [-5.513, 4.413, 19.496], [-14.479, 1.224, 19.568], [-11.496, 4.551, 19.562], [-14.486, 4.407, 19.6], [-11.481, 1.345, 19.395], [-2.553, 4.635, 19.598], [-17.455, 1.495, 19.756], [-8.505, 4.585, 19.516], [-5.521, 1.23, 19.514]]}}, {"contact_face": "(310)", "contact_strains_percent": [0.1, -4.0], "area_angstrom2": 114.0, "formula": "Cd28Sn49Te52Zn24", "electron_barrier_eV": 0.71, "hole_barrier_eV": 0.77, "interface_energy_J_per_m2": 0.55, "k_mesh": [4, 2, 1], "largest_force_eV_per_angstrom": 0.103, "relaxation_settled": true, "thickest_mixed_layer_angstrom": 0.0, "contact_atoms": 49, "contact_atoms_over_3.6_angstrom_from_the_semiconductors": 35, "structure_from_the_learned_potential": {"lattice_angstrom": [[0.0, 6.376, 0.0], [-17.871, 0.0, 0.0], [-1.103, -0.166, 41.854]], "species": ["Sn", "Sn", "Sn", "Sn", "Sn", "Sn", "Sn", "Sn", "Sn", "Sn", "Sn", "Sn", "Sn", "Sn", "Sn", "Sn", "Te", "Te", "Cd", "Cd", "Cd", "Te", "Cd", "Te", "Te", "Te", "Zn", "Zn", "Te", "Zn", "Te", "Zn", "Cd", "Te", "Cd", "Te", "Te", "Cd", "Cd", "Te", "Zn", "Te", "Zn", "Te", "Zn", "Te", "Zn", "Te", "Te", "Cd", "Te", "Cd", "Te", "Cd", "Te", "Cd", "Zn", "Te", "Zn", "Te", "Zn", "Te", "Zn", "Te", "Te", "Cd", "Te", "Cd", "Te", "Cd", "Te", "Cd", "Zn", "Te", "Zn", "Te", "Zn", "Te", "Zn", "Te", "Te", "Cd", "Te", "Cd", "Te", "Cd", "Te", "Cd", "Zn", "Te", "Zn", "Te", "Zn", "Te", "Zn", "Te", "Te", "Cd", "Te", "Cd", "Te", "Cd", "Te", "Cd", "Zn", "Zn", "Te", "Te", "Zn", "Zn", "Te", "Te", "Te", "Cd", "Te", "Cd", "Te", "Te", "Cd", "Cd", "Sn", "Sn", "Sn", "Sn", "Sn", "Sn", "Sn", "Sn", "Sn", "Sn", "Sn", "Sn", "Sn", "Sn", "Sn", "Sn", "Sn", "Sn", "Sn", "Sn", "Sn", "Sn", "Sn", "Sn", "Sn", "Sn", "Sn", "Sn", "Sn", "Sn", "Sn", "Sn", "Sn"], "cartesian_positions_angstrom": [[-5.206, 2.531, -19.687], [-14.357, 0.635, -19.541], [-14.477, 4.095, -19.405], [-5.549, 5.453, -19.745], [-8.059, 0.171, -18.586], [-17.156, 2.228, -18.69], [-17.188, 5.274, -18.548], [-8.454, 3.516, -18.45], [-2.008, 4.116, -18.005], [-10.989, 2.235, -17.228], [-10.602, 5.591, -17.299], [-14.061, 2.306, -17.122], [-3.965, 6.182, -17.131], [-6.295, 1.863, -17.066], [-1.657, 1.552, -16.748], [-16.82, 0.492, -16.071], [-13.454, 5.07, -14.627], [-9.005, 5.037, -14.607], [-11.26, 3.312, -14.431], [-6.763, 3.316, -14.63], [-15.497, 3.08, -14.543], [-4.424, 4.942, -14.449], [-2.25, 3.124, -14.464], [-17.804, 4.754, -14.247], [-11.209, 1.462, -12.325], [-6.717, 1.527, -12.393], [-13.417, 6.29, -12.302], [-8.954, 0.044, -12.334], [-15.612, 1.438, -12.238], [-4.48, 0.063, -12.23], [-2.207, 1.426, -12.206], [-17.825, 6.333, -12.128], [-11.147, 3.178, -10.074], [-8.938, 4.943, -10.097], [-6.73, 3.183, -10.092], [-13.379, 4.902, -10.036], [-4.499, 4.919, -10.046], [-15.606, 3.188, -10.024], [-2.254, 3.204, -10.014], [-17.864, 4.881, -9.936], [-13.388, -0.004, -7.811], [-15.626, 1.455, -7.806], [-8.936, -0.009, -7.825], [-11.16, 1.468, -7.831], [-4.489, 0.002, -7.806], [-6.715, 1.476, -7.843], [-17.871, 0.024, -7.77], [-2.252, 1.457, -7.805], [-13.403, 4.912, -5.585], [-15.637, 3.188, -5.585], [-8.936, 4.912, -5.585], [-11.169, 3.188, -5.585], [-4.468, 4.912, -5.585], [-6.702, 3.188, -5.585], [-17.871, 4.912, -5.585], [-2.234, 3.188, -5.585], [-13.403, 0.0, -3.351], [-15.637, 1.464, -3.351], [-8.936, 0.0, -3.351], [-11.169, 1.464, -3.351], [-4.468, 0.0, -3.351], [-6.702, 1.464, -3.351], [-17.871, 0.0, -3.351], [-2.234, 1.464, -3.351], [-13.403, 4.912, -1.117], [-15.637, 3.188, -1.117], [-8.936, 4.912, -1.117], [-11.169, 3.188, -1.117], [-4.468, 4.912, -1.117], [-6.702, 3.188, -1.117], [-17.871, 4.912, -1.117], [-2.234, 3.188, -1.117], [-13.403, 0.0, 1.117], [-15.637, 1.464, 1.117], [-8.936, 0.0, 1.117], [-11.169, 1.464, 1.117], [-4.468, 0.0, 1.117], [-6.702, 1.464, 1.117], [-17.871, 0.0, 1.117], [-2.234, 1.464, 1.117], [-13.403, 4.912, 3.351], [-15.637, 3.188, 3.351], [-8.936, 4.912, 3.351], [-11.169, 3.188, 3.351], [-4.468, 4.912, 3.351], [-6.702, 3.188, 3.351], [-17.871, 4.912, 3.351], [-2.234, 3.188, 3.351], [-13.403, 0.0, 5.585], [-15.637, 1.464, 5.585], [-8.936, 0.0, 5.585], [-11.169, 1.464, 5.585], [-4.468, 0.0, 5.585], [-6.702, 1.464, 5.585], [-17.871, 0.0, 5.585], [-2.234, 1.464, 5.585], [-13.357, 4.887, 7.791], [-15.596, 3.192, 7.8], [-8.945, 4.899, 7.816], [-11.139, 3.117, 7.886], [-4.505, 4.91, 7.785], [-6.732, 3.145, 7.869], [-17.855, 4.871, 7.771], [-2.255, 3.221, 7.781], [-4.474, 0.115, 9.917], [-13.383, -0.021, 9.998], [-15.625, 1.419, 10.002], [-2.167, 1.455, 9.981], [-17.831, 6.325, 9.961], [-8.94, 6.296, 10.073], [-11.16, 1.437, 10.186], [-6.741, 1.491, 10.178], [-4.466, 4.888, 11.996], [-2.242, 3.127, 12.224], [-13.491, 4.658, 12.079], [-15.862, 3.03, 12.329], [-9.019, 4.865, 12.325], [-17.874, 5.032, 12.289], [-11.148, 2.976, 12.628], [-6.742, 3.176, 12.542], [-8.148, 0.833, 14.214], [-16.728, 0.828, 14.042], [-3.132, 5.365, 14.65], [-12.175, 1.755, 15.023], [-3.147, 1.998, 14.705], [-14.114, 6.021, 14.515], [-5.736, 3.382, 15.343], [-5.656, 6.544, 15.665], [-14.24, 3.591, 16.115], [-17.174, 3.525, 16.725], [0.266, 6.558, 16.716], [-8.465, 2.495, 16.733], [-8.816, 5.44, 16.566], [-2.045, 2.026, 17.363], [-2.293, 5.1, 17.676], [-11.178, 3.545, 17.749], [-11.231, 6.876, 17.554], [-5.103, 3.644, 18.317], [-4.75, 0.579, 18.445], [-13.7, 5.438, 18.58], [-13.837, 2.262, 18.94], [-16.585, 3.528, 19.644], [-16.337, 6.708, 19.409], [-7.483, 5.318, 19.201], [-7.604, 1.962, 19.531], [-1.181, 5.45, 20.425], [-1.275, 2.071, 20.362], [-10.255, 0.639, 20.585], [-9.981, 3.87, 20.506], [-12.807, 4.99, 21.44], [-12.77, 1.838, 21.748], [-4.031, 6.751, 21.346], [-3.765, 3.595, 21.048]]}, "structure_relaxed_in_r2scan": {"lattice_angstrom": [[0.0, 6.376, 0.0], [-17.871, 0.0, 0.0], [-1.11, -0.166, 41.88]], "species": ["Sn", "Sn", "Sn", "Sn", "Sn", "Sn", "Sn", "Sn", "Sn", "Sn", "Sn", "Sn", "Sn", "Sn", "Sn", "Sn", "Te", "Te", "Cd", "Cd", "Cd", "Te", "Cd", "Te", "Te", "Te", "Zn", "Zn", "Te", "Zn", "Te", "Zn", "Cd", "Te", "Cd", "Te", "Te", "Cd", "Cd", "Te", "Zn", "Te", "Zn", "Te", "Zn", "Te", "Zn", "Te", "Te", "Cd", "Te", "Cd", "Te", "Cd", "Te", "Cd", "Zn", "Te", "Zn", "Te", "Zn", "Te", "Zn", "Te", "Te", "Cd", "Te", "Cd", "Te", "Cd", "Te", "Cd", "Zn", "Te", "Zn", "Te", "Zn", "Te", "Zn", "Te", "Te", "Cd", "Te", "Cd", "Te", "Cd", "Te", "Cd", "Zn", "Te", "Zn", "Te", "Zn", "Te", "Zn", "Te", "Te", "Cd", "Te", "Cd", "Te", "Cd", "Te", "Cd", "Zn", "Zn", "Te", "Te", "Zn", "Zn", "Te", "Te", "Te", "Cd", "Te", "Cd", "Te", "Te", "Cd", "Cd", "Sn", "Sn", "Sn", "Sn", "Sn", "Sn", "Sn", "Sn", "Sn", "Sn", "Sn", "Sn", "Sn", "Sn", "Sn", "Sn", "Sn", "Sn", "Sn", "Sn", "Sn", "Sn", "Sn", "Sn", "Sn", "Sn", "Sn", "Sn", "Sn", "Sn", "Sn", "Sn", "Sn"], "cartesian_positions_angstrom": [[-5.286, 2.456, -19.709], [-14.357, 0.64, -19.536], [-14.413, 4.038, -19.4], [-5.507, 5.517, -19.696], [-8.146, 0.22, -18.531], [-17.166, 2.197, -18.68], [-17.204, 5.184, -18.562], [-8.383, 3.584, -18.434], [-2.012, 4.076, -17.969], [-10.882, 2.278, -17.284], [-10.768, 5.601, -17.395], [-14.069, 2.179, -17.062], [-3.956, 6.107, -17.088], [-6.28, 1.814, -17.042], [-1.696, 1.517, -16.729], [-16.844, 0.441, -16.129], [-13.416, 5.127, -14.617], [-8.993, 5.086, -14.656], [-11.23, 3.33, -14.497], [-6.81, 3.312, -14.648], [-15.435, 3.151, -14.529], [-4.44, 4.91, -14.424], [-2.264, 3.101, -14.459], [-17.805, 4.728, -14.242], [-11.193, 1.493, -12.356], [-6.717, 1.527, -12.403], [-13.396, 6.315, -12.287], [-8.956, 0.034, -12.353], [-15.609, 1.449, -12.265], [-4.483, 0.068, -12.222], [-2.206, 1.419, -12.2], [-17.821, 6.333, -12.143], [-11.146, 3.184, -10.098], [-8.938, 4.95, -10.099], [-6.739, 3.182, -10.11], [-13.378, 4.909, -10.03], [-4.503, 4.914, -10.042], [-15.608, 3.195, -10.048], [-2.252, 3.212, -10.025], [-17.859, 4.887, -9.938], [-13.387, 0.005, -7.812], [-15.624, 1.466, -7.813], [-8.936, -0.004, -7.831], [-11.159, 1.479, -7.835], [-4.488, 0.005, -7.811], [-6.713, 1.482, -7.844], [-17.869, 0.03, -7.774], [-2.249, 1.465, -7.806], [-13.403, 4.912, -5.585], [-15.637, 3.188, -5.585], [-8.936, 4.912, -5.585], [-11.169, 3.188, -5.585], [-4.468, 4.912, -5.585], [-6.702, 3.188, -5.585], [-17.871, 4.912, -5.585], [-2.234, 3.188, -5.585], [-13.403, 0.0, -3.351], [-15.637, 1.464, -3.351], [-8.936, 0.0, -3.351], [-11.169, 1.464, -3.351], [-4.468, 0.0, -3.351], [-6.702, 1.464, -3.351], [-17.871, 0.0, -3.351], [-2.234, 1.464, -3.351], [-13.403, 4.912, -1.117], [-15.637, 3.188, -1.117], [-8.936, 4.912, -1.117], [-11.169, 3.188, -1.117], [-4.468, 4.912, -1.117], [-6.702, 3.188, -1.117], [-17.871, 4.912, -1.117], [-2.234, 3.188, -1.117], [-13.403, 0.0, 1.117], [-15.637, 1.464, 1.117], [-8.936, 0.0, 1.117], [-11.169, 1.464, 1.117], [-4.468, 0.0, 1.117], [-6.702, 1.464, 1.117], [-17.871, 0.0, 1.117], [-2.234, 1.464, 1.117], [-13.403, 4.912, 3.351], [-15.637, 3.188, 3.351], [-8.936, 4.912, 3.351], [-11.169, 3.188, 3.351], [-4.468, 4.912, 3.351], [-6.702, 3.188, 3.351], [-17.871, 4.912, 3.351], [-2.234, 3.188, 3.351], [-13.403, 0.0, 5.585], [-15.637, 1.464, 5.585], [-8.936, 0.0, 5.585], [-11.169, 1.464, 5.585], [-4.468, 0.0, 5.585], [-6.702, 1.464, 5.585], [-17.871, 0.0, 5.585], [-2.234, 1.464, 5.585], [-13.364, 4.888, 7.79], [-15.601, 3.189, 7.806], [-8.946, 4.901, 7.815], [-11.146, 3.121, 7.892], [-4.508, 4.909, 7.777], [-6.737, 3.144, 7.879], [-17.855, 4.873, 7.774], [-2.256, 3.223, 7.79], [-4.482, 0.105, 9.921], [-13.384, -0.027, 10.008], [-15.624, 1.418, 9.999], [-2.167, 1.44, 9.973], [-17.823, 6.306, 9.986], [-8.945, 6.304, 10.071], [-11.168, 1.442, 10.182], [-6.746, 1.499, 10.187], [-4.475, 4.888, 12.002], [-2.24, 3.1, 12.209], [-13.495, 4.653, 12.086], [-15.875, 3.044, 12.31], [-9.046, 4.881, 12.316], [-17.884, 5.041, 12.327], [-11.166, 2.96, 12.641], [-6.776, 3.192, 12.565], [-8.088, 0.791, 14.224], [-16.704, 0.883, 14.079], [-3.075, 5.322, 14.619], [-12.138, 1.713, 15.017], [-3.126, 2.052, 14.724], [-14.105, 6.03, 14.531], [-5.703, 3.453, 15.364], [-5.559, 6.624, 15.614], [-14.195, 3.575, 16.093], [-17.223, 3.484, 16.656], [0.287, 6.505, 16.706], [-8.626, 2.366, 16.722], [-8.771, 5.357, 16.561], [-2.042, 1.964, 17.409], [-2.224, 5.05, 17.673], [-11.214, 3.638, 17.706], [-11.152, 6.902, 17.577], [-5.048, 3.699, 18.323], [-4.79, 0.573, 18.418], [-13.768, 5.436, 18.663], [-13.808, 2.248, 18.881], [-16.484, 3.558, 19.606], [-16.428, 6.763, 19.426], [-7.574, 5.253, 19.262], [-7.551, 1.958, 19.468], [-1.148, 5.379, 20.427], [-1.259, 2.125, 20.36], [-10.194, 0.668, 20.6], [-10.096, 3.838, 20.553], [-12.769, 5.037, 21.501], [-12.819, 1.829, 21.747], [-3.929, 6.79, 21.267], [-3.903, 3.631, 21.138]]}}], "notes_on_the_results": {"notes": ["in cell 2 the thin contact has sheared, changed its structure or lost its order, as most atoms in its middle have left its crystal's sites, and the interface energy includes what that gained"]}, "run_times": ["structure search with the learned potential PET-MAD, 8 runs (150 to 171 atoms): 633 to 1,284 s each on 16 vCPUs (AMD EPYC).", "r²SCAN relaxation in our DFT code, 4 runs (150 to 164 atoms): 118 to 666 s each on 60 vCPUs (AMD EPYC, Intel Xeon).", "r²SCAN single point in our DFT code (164 atoms): 903 s on 60 vCPUs (Intel Xeon).", "r²SCAN single point in our DFT code, 3 runs (150 to 155 atoms): 127 to 207 s each on 60 vCPUs (Intel Xeon)."]}